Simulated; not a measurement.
{"formula": "Ba2GdInSe5", "space_group": "Cmc2_1", "property": "relaxed structure and ground state", "method": {"name": "LDA", "program": "dft", "in_general": "The crystal is relaxed with density functional theory in a plane-wave PAW code, using LDA, the local density approximation, with spin. DFT starts from a learned potential's guess (PET-MAD or PET-OMat) where that lies near the starting structure, and from the starting structure too where the guess goes far. A few collinear magnetic orders are tried wherever a moment survives, and the relaxation keeps the starting symmetry unless such an order lowers it. All this is at 0 K, for perfectly ordered crystals, without zero-point energy, spin–orbit coupling, a Hubbard U or long-range dispersion forces.", "caveats": ["Its PAW files were made for PBE, and in tests two programs' LDA formation energies typically differed by 0.01 eV per atom, and by 0.02 in oxides."]}, "structure": {"cell": {"a": 4.22, "b": 18.377, "c": 12.991}, "sites": [["Ba", "4a", 0, 0.1168, 0], ["Ba", "4a", 0, 0.1328, 0.37], ["Gd", "4a", 0, 0.2103, 0.668], ["In", "4a", 0, 0.4513, 0.2431], ["Se", "4a", 0, 0.0489, 0.6264], ["Se", "4a", 0, 0.2912, 0.0254], ["Se", "4a", 0, 0.314, 0.3182], ["Se", "4a", 0, 0.3593, 0.6828], ["Se", "4a", 0, 0.4936, 0.9202]], "relaxed_in": "LDA", "starting_structure": "a measured one from the Crystallography Open Database", "before_relaxation": {"space_group": "Cmc2_1", "cell": {"a": 4.269, "b": 18.79, "c": 13.269}, "sites": [["Ba", "4a", 0, 0.1166, 0], ["Ba", "4a", 0, 0.1319, 0.3678], ["Gd", "4a", 0, 0.2109, 0.664], ["In", "4a", 0, 0.4485, 0.2447], ["Se", "4a", 0, 0.0491, 0.6321], ["Se", "4a", 0, 0.2909, 0.0217], ["Se", "4a", 0, 0.3138, 0.314], ["Se", "4a", 0, 0.3581, 0.6814], ["Se", "4a", 0, 0.495, 0.9157]]}}, "values": {"volume_Å3_per_atom": 27.99, "density_g_per_cm3": 6.21, "formation_energy_eV_per_atom": -1.669, "band_gap_eV": 0.99, "least_direct_gap_eV": 0.99, "magnetic_order": "antiferromagnetic", "net_spin_moment_μB_per_formula_unit": 0.0, "largest_atomic_spin_moment_μB": 6.86}, "measured": ["Measured at 153 K: a = 4.269 Å, b = 18.790 Å and c = 13.269 Å (Yin et al., Inorganic Chemistry, 2012; COD 4329521). The relaxed volume is 5.3% smaller. In the measured cell, the relaxed fractional coordinates put every atom within 0.10 Å of its measured place."], "notes_on_the_results": {"notes": ["Relaxed Ba₂GdInSe₅: space group Cmc2_1, 18 atoms in the primitive cell, 27.99 Å³ per atom, 6.21 g/cm³", "Neighbours: Ba1 and Ba2 have 8 Se at 3.21 to 3.67 Å. Gd has 6 Se at 2.74 to 3.02 Å [GdSe₆ octahedron, angles 83 to 97°]. In has 4 Se (1 at 2.51, 2 at 2.60 and 1 at 2.71 Å) [InSe₄, with angles of 93, 102, 109 and 122°]. Se1 has 2 In at 2.60 Å (109° apart), 1 Gd at 3.02 Å and 2 Ba at 3.46 and 3.67 Å. Se2 has 2 Gd at 2.81 Å (97° apart) and 3 Ba (1 at 3.22 and 2 at 3.24 Å). Se3 has 1 In at 2.71 Å, 2 Gd at 2.91 Å and 3 Ba (1 at 3.40 and 2 at 3.41 Å). Se4 has 1 Gd at 2.74 Å and 4 Ba (2 at 3.21 and 2 at 3.22 Å). Se5 has 1 In at 2.51 Å and 4 Ba (2 at 3.21 and 2 at 3.26 Å). The shortest Gd–In distance is 3.77 Å.", "Formation energy: −1.669 eV per atom, from bcc Ba (space group Im-3m), hcp Gd (space group P6_3/mmc, antiferromagnetic in LDA, unlike the real metal), tetragonal In (space group I4/mmm) and trigonal Se (space group P3_121).", "Magnetism: antiferromagnetic, with no net moment. Spins are opposed in all of the Gd–Gd pairs at 4.22 Å. The spins form (110) layers 1.7 to 2.4 Å apart, two up and two down. The moments within atomic spheres, whose radii are about 0.4 of each atom's shortest bond and so grow with it, are Gd ±6.86 μB.", "This is the lowest state found from seven collinear starts. On the structure relaxed from parallel spins, rougher runs with fewer k-points give the states these energies in meV per Gd, by the share of Gd–Gd pairs that are opposed: this order (all at 4.22 Å, half at 6.98 Å and half at 9.43 Å), −2.8; none at 4.22 Å, all at 6.98 Å and all at 9.43 Å, −0.3; none at 4.22 Å, all at 6.98 Å and none at 9.43 Å, −0.3; none at 4.22 Å, half at 6.98 Å and all at 9.43 Å, −0.2; parallel, 0. With the full k-points, and relaxed only where that promised a gain, this state lies 2.7 meV per Gd below parallel spins. Relaxing this order promised next to no gain, so its structure is the one to which the parallel start relaxed. The list leaves out further states, from −0.1 up.", "Band gap (LDA): 0.99 eV, direct. That is in the zone of the magnetic cell, which is twice as large as the crystal's primitive cell and folds its bands."]}, "run_times": {"this_calculation": ["LDA single point, 7 runs (spin-polarised): from 20 s (18 atoms, 24 k-points, light settings) to 94 s (18 atoms, 80 k-points) on 4 vCPUs, summing to 4.5 min.", "LDA single point, 4 runs (36 atoms, spin-polarised): from 16 s to 68 s (both of those: 24 k-points, light settings) on 16 vCPUs, summing to 2.4 min.", "LDA relaxation, 2 runs (18 atoms, spin-polarised): 19 s (81 k-points, 2 steps) and 34 s (20 k-points, 7 steps) on 16 vCPUs.", "LDA single point with band energies, 2 runs (36 atoms, 40 k-points, spin-polarised): 45 s (bands at 5 k-points) and 3.0 min (bands at 78 k-points) on 16 vCPUs (AMD EPYC).", "Together these used 2.2 vCPU-hours."]}}